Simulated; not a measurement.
{"formula": "NaLi2PuBi2", "space_group": "P-3m1", "property": "plasma frequency and Fermi velocity", "method": {"name": "r²SCAN+rVV10", "program": "The DFT code and BoltzTraP2 26.3.1", "known_error": "In our tests on 28 metals, its plasma frequencies missed the measured ones by 13% in the median and were mostly too high, most of all in the magnets Fe and FeSn, at 1.7 and 2.6 times the measured."}, "notes": ["BoltzTraP2 interpolated the bands from 503 irreducible k-points. The sums over the Fermi surface are at 300 K, without spin–orbit coupling, averaged over magnetic domains. The plasma frequency is Drude's, unscreened. All electrons are taken to have one mean free path λ, which isn't calculated. Correlations that make electrons heavier are left out.", "In reality an actinide's 5f bands are much changed by spin–orbit coupling and by correlation, which are left out, so these figures are only a rough guide wherever those bands reach the Fermi level.", "These are the figures of the magnetic order that is given, and can change much with that order.", "The remaining notes are on the crystal's structure and ground state.", "A partly filled 5f shell has several states in r²SCAN, and a calculation can end in one that is up to 0.1 eV per atom above the lowest, with another gap and another ranking of the magnetic orders. In our tests, r²SCAN's volumes for metals with moments on plutonium ran from 6% too small to 10% too large.", "The ground state's moments on plutonium are the spins alone, without the orbital moments that spin–orbit coupling brings. The real moments on plutonium, and their order, may be quite different, and in many such metals they vanish.", "DFT can miss strong correlation in the 5f bands of plutonium, so the real states at the Fermi level may be quite different.", "r²SCAN+rVV10 can give a metal moments that are too large, or that the real one lacks, and can choose the wrong order."], "caution": "Some of these results are doubtful; see the notes after them.", "values": {"plasma_frequency_eV": 0.72, "rms_fermi_velocity_1e5_m_per_s": 2.22, "resistivity_times_mean_free_path_1e-16_ohm_m2": 417, "lowest_plasma_frequency_eV": 0.36, "highest_plasma_frequency_eV": 0.85, "resistivity_times_mean_free_path_along_best_axis_1e-16_ohm_m2": 309, "resistivity_times_mean_free_path_along_worst_axis_1e-16_ohm_m2": null}, "structure": {"cell": {"a": 4.768, "c": 7.535}, "sites": [["Na", "1a", 0, 0, 0], ["Li", "2d", "1/3", "2/3", 0.1626], ["Pu", "1b", 0, 0, 0.5], ["Bi", "2d", "1/3", "2/3", 0.7418]], "relaxed_in": "r²SCAN+rVV10", "starting_structure": "a calculated one from the Alexandria database"}, "ground_state": {"method": "r²SCAN+rVV10", "program": "dft", "energy_above_hull_meV_per_atom": 0, "magnetic_order": "antiferromagnetic"}, "notes_on_the_results": {"notes": ["The plasma frequency is 0.85 eV in the ab plane and 0.36 along c, with a root mean square of 0.72. On their own k-mesh, these sums have 0.10 states per eV and atom at the Fermi level.", "The resistivity times λ is 309 × 10⁻¹⁶ Ω m² in the ab plane and 1400 along c, with a harmonic mean of 417. A product of over 999 isn't given as a value, since it is only rough, and the k-mesh's noise can make it far too low.", "In this method it has few carriers, whose number rests on a slight overlap of the bands, so these figures are only rough.", "The remaining notes are on the crystal's structure and ground state.", "The ground state's bands, in r²SCAN+rVV10, touch or overlap only slightly, and that functional can close a real gap.", "Spin–orbit coupling takes the ground state's density of states at the Fermi level from 0.11 to 0.57 per eV per atom. So large a change may come from a sharp peak, and is then unreliable."]}, "run_times": {"this_property": ["r²SCAN+rVV10 single point with band energies, 5 runs (12 atoms, 288 k-points, spin-polarised): from 95 s (bands at 72 k-points) to 3.3 min (bands at 503 k-points) on 16 vCPUs (Intel Xeon), summing to 12 min.", "BoltzTraP2, band interpolation and Boltzmann transport, 3 runs (12 atoms, 10 bands): from 4 s (72 irreducible k-points) to 5 s (503 irreducible k-points) on 4 vCPUs (AMD EPYC), summing to 14 s.", "Together these used 3.3 vCPU-hours."]}}